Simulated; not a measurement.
{"property": "binding energies and charge levels of a defect pair", "host": "zinc-blende GaAs", "formula": "GaAs", "space_group": "F-43m", "defect": "Ga on a site of As next to Te on a site of As", "symbol": "Ga_As–Te_As", "method": "The defects' values and the gaps are calculated by DFT, and not measured. The main ones are the hybrid HSE06's, with r²SCAN's beside them where those were obtained. The program is the DFT code, a plane-wave PAW code, at 420 eV, with one mean-value k-point in each supercell. In every functional the cell is held at r²SCAN's lattice, and the host's sites and the distances between them are r²SCAN's. At each charge r²SCAN relaxed many starts in the small cell (sites, bonds made or broken, spins and random moves), and the best of those in the main cell. HSE06 then relaxed the best few at the charges that might be stable, with further starts where a carrier might settle on one atom. In the main cell the lowest states' energies add r²SCAN's change from that k-point to a 2×2×2 mesh. Charged cells have Kumagai and Oba's correction (Phys. Rev. B 89, 195205), by our own code, with the static permittivity. Band edges are the perfect crystal's in the same functional, a hybrid's from a coarse mesh plus r²SCAN's change to a fine one, and they aren't shifted to the measured gap. As a check of the size, r²SCAN's lowest structures were relaxed again in the large cell. There is no spin–orbit coupling, dispersion term or vibrational energy. Each run's spin is collinear and fixed. Open shells with no net spin were tried only on dangling bonds in a covalent crystal, or where some moments had turned over by themselves. Holes on separate anions were mostly tried only with parallel spins, so their net spin is undecided.", "known_error": "Against 60 measured levels of pairs, most of them in Si and none a deep one in an oxide, this method's HSE06 missed by 0.09 eV on average and by at most 0.42, so close levels or spins may be in the wrong order, and 14 of the 60 came out metastable or at or beyond a band's edge. Against 18 measured binding energies HSE06 missed by 0.21 eV on average and by at most 0.74, nearly always binding too strongly. Other functionals' values weren't checked against measurements. Levels in wide-gap oxides and nitrides are probably less sure, since they move with the share of exact exchange. The large cell moved about 95% of r²SCAN's levels and bindings by 0.09 eV or less, though it tends to move a layered host's further. Searching 61 defects again, with three times the random moves, found a lower state in HSE06 for 5 of them, by 0.2 to 0.5 eV, and at 7 of 183 stable charges.", "definitions": "The two parts are nearest neighbours of their kinds of site, and an interstitial lies beside its partner or on an atom beside it. A binding energy is the separate parts' energy less the pair's, so it's positive where they attract. At a fixed charge the parts share it in the cheapest way that their counted states allow, which may leave a hole (h⁺) or an electron (e⁻) to the crystal. At a given Fermi level each has its own stable charge, and electrons come and go at that level. A neutral defect is the lowest of its neutral state and its charged ones with their carriers given to the crystal, at the band's edge or self-trapped. Each charge has the lowest sites, shape and spin that were found for it, so a level may join states on unlike sites. Levels are thermodynamic. Stable charges, structures and unlabelled values are HSE06's. A level at or just beyond an edge is of a localised state, and may lie inside the real gap, above all where HSE06's is too narrow. Another functional's values are for the same charges, from its own valence band, and may lie outside its own gap. They're left out where no such state was obtained in it, or its lowest isn't counted. A state isn't counted if a carrier has over 30% of its weight spread on the far half of the atoms, so shallow, hydrogen-like levels are missing, and such a donor or acceptor shows as charged across the gap. Nor is one in which the host breaks down at an extreme charge, by joining its anions with more holes than the parts bring or by further atoms leaving their sites, though most that have a milder charge's shape do count, as do most pairs with v_O at +2. Such states weren't searched in full. A state's energy is its cell's less the perfect cell's, with its electrons exchanged at the valence band's top and no reservoir for its atoms. Its nearest atoms are in Å from its middle. An atom's moment is the spin in its share of the cell, which can be a neighbour's dangling bond's. A small v is a vacancy.", "notes_with_values_in_HSE06_unless_they_name_another_method": ["Some of these results are doubtful; see the notes after them."], "band_gap_eV": {"HSE06": 1.35, "r2SCAN": 0.96}, "binding_energies": {"at_fixed_charge": [{"reaction": "Ga_As(0) + Te_As(+1) → Ga_As–Te_As(+1)", "binding_eV": {"HSE06": 0.18, "r2SCAN": 0.14, "r2SCAN_in_the_large_cell": 0.15}}, {"reaction": "Ga_As(-1) + Te_As(+1) → Ga_As–Te_As(0)", "binding_eV": {"HSE06": 0.38, "r2SCAN": 0.37, "r2SCAN_in_the_large_cell": 0.36}}, {"reaction": "Ga_As(-2) + Te_As(+1) → Ga_As–Te_As(-1)", "binding_eV": {"HSE06": 0.58, "r2SCAN": 0.56, "r2SCAN_in_the_large_cell": 0.55}}], "by_fermi_level_in_HSE06": [{"fermi_level": "the valence band's top", "reaction": "Ga_As(+1) + Te_As(+1) + e⁻ → Ga_As–Te_As(+1)", "binding_eV": {"HSE06": -0.01}}, {"fermi_level": "mid-gap", "reaction": "Ga_As(-1) + Te_As(+1) + e⁻ → Ga_As–Te_As(-1)", "binding_eV": {"HSE06": 0.54}}, {"fermi_level": "the conduction band's bottom", "reaction": "Ga_As(-2) + Te_As(+1) → Ga_As–Te_As(-1)", "binding_eV": {"HSE06": 0.58}}], "between_neutral_defects_in_HSE06": {"binding_eV": {"HSE06": 1.3}, "with_their_carriers_in_the_crystal": ["Te_As(+1)"]}, "further_apart_in_r2SCAN": {"charge": -1, "about": "Some pairings beyond nearest neighbours, on the nearest pair's kinds of site, each relaxed once at its spin, with no search. A negative energy means that it's bound more strongly.", "pairings": [{"sites_apart_Å": 5.67, "energy_above_the_nearest_pair_eV": {"r2SCAN": 0.15}}]}}, "stable_charges_in_HSE06": [1, 0, -1], "charge_transition_levels": [{"transition": "(+1/0)", "above_valence_band_eV": {"HSE06": 0.24, "r2SCAN": 0.04, "r2SCAN_in_the_large_cell": 0.03}, "below_conduction_band_in_HSE06_eV": 1.11}, {"transition": "(0/-1)", "above_valence_band_eV": {"HSE06": 0.52, "r2SCAN": 0.33, "r2SCAN_in_the_large_cell": 0.35}, "below_conduction_band_in_HSE06_eV": 0.83}], "parts_alone": {"Ga_As": {"stable_charges_in_HSE06": [1, 0, -1, -2], "charge_transition_levels": [{"transition": "(+1/0)", "above_valence_band_eV": {"HSE06": 0.2, "r2SCAN": 0.0, "r2SCAN_in_the_large_cell": 0.04}, "below_conduction_band_in_HSE06_eV": 1.15}, {"transition": "(0/-1)", "above_valence_band_eV": {"HSE06": 0.44, "r2SCAN": 0.26, "r2SCAN_in_the_large_cell": 0.23}, "below_conduction_band_in_HSE06_eV": 0.91}, {"transition": "(-1/-2)", "above_valence_band_eV": {"HSE06": 0.71, "r2SCAN": 0.53, "r2SCAN_in_the_large_cell": 0.54}, "below_conduction_band_in_HSE06_eV": 0.63}]}, "Te_As": {"stable_charges_in_HSE06": [1], "charge_transition_levels": []}}, "states": [{"method": "HSE06, with r²SCAN's change to the finer mesh in its energy", "charge": 3, "stable_for_fermi_levels_eV": null, "net_spin_μB": 0, "structure": "One Ga lies on a 4-fold site of As, with 4 Ga at 2.40 to 3.03 Å. One Te lies on a 4-fold site of As, with 4 Ga at 2.67 to 2.72 Å. Those two atoms are 3.82 Å apart.", "energy_eV": {"HSE06": -1050.483}, "of_which_Kumagai_Oba_correction_eV": 0.695}, {"method": "HSE06, with r²SCAN's change to the finer mesh in its energy", "charge": 2, "stable_for_fermi_levels_eV": null, "net_spin_μB": 1, "structure": "One Ga lies on a 4-fold site of As, with 4 Ga at 2.40 to 3.08 Å. One Te lies on a 4-fold site of As, with 4 Ga at 2.68 to 2.73 Å. Those two atoms are 3.79 Å apart. Its largest moments, in μB, are 0.22 on Ga, 0.12 on Ga and 0.11 on Ga.", "energy_eV": {"HSE06": -1050.84}, "of_which_Kumagai_Oba_correction_eV": 0.328}, {"method": "HSE06, with r²SCAN's change to the finer mesh in its energy", "charge": 1, "stable_for_fermi_levels_eV": [0.0, 0.24], "net_spin_μB": 0, "structure": "One Ga lies on a 4-fold site of As, with 4 Ga at 2.39 to 2.98 Å. One Te lies on a 4-fold site of As, with 4 Ga at 2.68 to 2.78 Å. Those two atoms are 3.77 Å apart.", "energy_eV": {"HSE06": -1050.946}, "of_which_Kumagai_Oba_correction_eV": 0.087, "nearest_atoms": ["Ga 0.11 -1.33 -1.33", "Te -0.11 1.33 1.33", "Ga 1.34 -2.89 0.00", "Ga 1.32 -0.03 -2.93", "Ga -1.76 -0.26 -0.25", "Ga 1.46 2.92 -0.15", "Ga 1.47 -0.14 2.92", "Ga -1.60 2.93 2.92", "Ga -1.72 -2.98 -3.01"], "next_state_found": {"method": "HSE06, with r²SCAN's change to the finer mesh in its energy", "higher_by_eV": {"HSE06": 0.05}, "net_spin_μB": 2, "structure": "One Te lies on a 4-fold site of As, with 4 Ga at 2.66 to 2.72 Å. One Ga lies on a 4-fold site of As, with 4 Ga at 2.39 to 2.56 Å. Those two atoms are 3.99 Å apart. Its largest moments, in μB, are 0.48 on Ga, 0.21 on Ga, 0.16 on Ga and 0.16 on Ga."}}, {"method": "HSE06, with r²SCAN's change to the finer mesh in its energy", "charge": 0, "stable_for_fermi_levels_eV": [0.24, 0.52], "net_spin_μB": 1, "structure": "One Ga lies on a 4-fold site of As, with 4 Ga at 2.38 to 2.56 Å. One Te lies on a 4-fold site of As, with 4 Ga at 2.67 to 2.77 Å. Those two atoms are 3.94 Å apart. Its largest moments, in μB, are 0.25 on Ga and 0.23 on Ga.", "energy_eV": {"HSE06": -1050.71}, "of_which_Kumagai_Oba_correction_eV": 0, "nearest_atoms": ["Ga 0.06 -1.39 -1.39", "Te -0.06 1.39 1.39", "Ga 1.35 -2.84 0.00", "Ga 1.35 -0.02 -2.86", "Ga -1.65 -0.22 -0.20", "Ga -1.50 -2.81 -2.83", "Ga -1.55 2.96 2.96", "Ga 1.51 -0.11 2.95", "Ga 1.51 2.95 -0.11"]}, {"method": "HSE06, with r²SCAN's change to the finer mesh in its energy", "charge": -1, "stable_for_fermi_levels_eV": [0.52, 1.35], "net_spin_μB": 0, "structure": "One Ga lies on a 4-fold site of As, with 4 Ga at 2.36 to 2.37 Å. One Te lies on a 4-fold site of As, with 4 Ga at 2.64 to 2.74 Å. Those two atoms are 4.07 Å apart.", "energy_eV": {"HSE06": -1050.191}, "of_which_Kumagai_Oba_correction_eV": 0.073, "nearest_atoms": ["Ga -1.44 1.44 -0.04", "Te 1.44 -1.44 0.04", "Ga -2.79 0.01 -1.35", "Ga -0.01 2.79 -1.35", "Ga -0.19 0.19 1.53", "Ga -2.78 2.78 1.39", "Ga 2.98 -2.98 1.54", "Ga -0.11 -2.95 -1.53", "Ga 2.95 0.11 -1.53"]}], "search": {"charges_tried": [-3, -2, -1, 0, 1, 2, 3, 4, 5], "r2SCAN_relaxations_in_the_small_cell": 416, "r2SCAN_relaxations_in_the_main_cell": 44, "HSE06_relaxations": 13}, "host_crystal": {"lattice": "relaxed in r²SCAN", "primitive_cell_Å": ["2.8335 -2.8335 0.0000", "-2.8335 0.0000 -2.8333", "2.8335 2.8335 0.0000"], "atoms_Å": ["Ga 0.0000 0.0000 0.0000", "As 1.4167 -1.4167 -1.4167"], "static_permittivity_in_r2SCAN_xx_yy_zz": [13.6, 13.6, 13.6], "supercells": {"small": {"atoms": 64, "nearest_image_Å": 11.3}, "main": {"atoms": 216, "nearest_image_Å": 17.0, "matrix": [[3, 6, 3], [3, 0, 3], [3, 0, -3]], "k_point": [0.23, -0.23, -0.25]}, "large": {"atoms": 440, "nearest_image_Å": 23.7}}}, "notes_on_the_results": {"notes_with_values_in_HSE06_unless_they_name_another_method": ["Ga_As–Te_As(+1) has another spin within 0.1 eV, so its spin is undecided.", "Ga_As(+1) has another spin within 0.1 eV, so its spin is undecided.", "Ga_As(0) has another spin within 0.1 eV, so its spin is undecided."]}, "run_times": ["search of many r²SCAN relaxations, four at a time, in the small cell, 13 runs (64 atoms): 1,264 to 2,534 s each on 16 vCPUs (AMD EPYC).", "r²SCAN relaxation, in the main cell: 72 s on 32 vCPUs (AMD EPYC).", "r²SCAN relaxation, in the main cell, 45 runs: 7 to 19 s each on one H100.", "HSE06 band edges, in the primitive cell (2 atoms): 15 s on 32 vCPUs (AMD EPYC).", "r²SCAN band edges, in the primitive cell, 2 runs (2 atoms): 6 to 25 s each on 32 vCPUs (AMD EPYC).", "HSE06 relaxation, in the main cell, 14 runs: 16 to 106 s each on one H100.", "r²SCAN single point, in the main cell on 2×2×2 k-points: 273 s on 32 vCPUs (AMD EPYC).", "r²SCAN single point, in the main cell on 2×2×2 k-points, 24 runs: 11 to 25 s each on one H100.", "r²SCAN single point, in the main cell, 9 runs: 5 to 8 s each on one H100.", "r²SCAN relaxation, in the large cell, 5 runs: 14 to 47 s each on one H100."]}